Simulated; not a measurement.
{"formula": "Fe2GaCl8", "space_group": "Cm", "property": "electric field gradients and quadrupole couplings", "method": {"name": "r²SCAN+U+rVV10 (U = 2.5 eV on Fe)", "program": "dft", "known_error": "In our tests on 74 crystals, none a known magnet or with a U, 83 quadrupole couplings lay typically 10% from the measured ones, but small ones can be far off, and in four salts with nearly degenerate d orbitals Fe's Mössbauer splittings were mostly 1.6 to 3 times too large."}, "notes": ["The gradients are for atoms at rest. Vzz is the tensor's principal value of largest size. A coupling is the size of eQVzz/h, for the isotope's tabulated quadrupole moment Q (Stone, IAEA, INDC(NDS)-0833, 2021). A site's number counts its element's sites in the structure's order.", "The gradients are those of the magnetic state, whose order, uneven filling of the orbitals or slight distortion can give a site a gradient or an asymmetry that the structure's symmetry forbids. Where it makes a site's atoms differ, the largest is given. An NQR line leaves out the hyperfine field of that order, which would split it.", "The remaining notes are on the crystal's structure and ground state.", "In our tests on five chlorides and bromides, the gap in r²SCAN with a U was up to 1.5 eV too narrow.", "r²SCAN+U+rVV10 can choose the wrong magnetic order, or give one to a crystal that really has none.", "With a U, an order of the d orbitals can distort a crystal far more than it really does."], "caution": "Some of these results are doubtful; see the notes after them.", "values": {"sites": {"Fe1": {"Vzz_1e21_V_per_m2": 15.2, "asymmetry": 0.33}, "Fe2": {"Vzz_1e21_V_per_m2": 6.59, "asymmetry": 0.39}, "Ga": {"Vzz_1e21_V_per_m2": 4.14, "asymmetry": 0.15, "isotope": "69Ga", "quadrupole_coupling_size_MHz": 17.1, "highest_NQR_line_MHz": 8.6}, "Cl1": {"Vzz_1e21_V_per_m2": 14.4, "asymmetry": 0.67, "Vzz_axis": "at 40° to its shortest bond (to Fe)", "isotope": "35Cl", "quadrupole_coupling_size_MHz": 28.4, "highest_NQR_line_MHz": 15.2}, "Cl2": {"Vzz_1e21_V_per_m2": 11.6, "asymmetry": 0.7, "Vzz_axis": "at 19° to its shortest bond (to Fe)", "isotope": "35Cl", "quadrupole_coupling_size_MHz": 23.0, "highest_NQR_line_MHz": 12.4}, "Cl3": {"Vzz_1e21_V_per_m2": 9.41, "asymmetry": 0.18, "Vzz_axis": "towards a neighbouring Fe", "isotope": "35Cl", "quadrupole_coupling_size_MHz": 18.6, "highest_NQR_line_MHz": 9.34}, "Cl4": {"Vzz_1e21_V_per_m2": 8.62, "asymmetry": 0.08, "Vzz_axis": "towards a neighbouring Fe", "isotope": "35Cl", "quadrupole_coupling_size_MHz": 17.0, "highest_NQR_line_MHz": 8.52}, "Cl5": {"Vzz_1e21_V_per_m2": 12.9, "asymmetry": 0.86, "Vzz_axis": "towards a neighbouring Ga", "isotope": "35Cl", "quadrupole_coupling_size_MHz": 25.4, "highest_NQR_line_MHz": 14.2}, "Cl6": {"Vzz_1e21_V_per_m2": -11.9, "asymmetry": 0.41, "Vzz_axis": "at 90° to its shortest bond (to Fe)", "isotope": "35Cl", "quadrupole_coupling_size_MHz": 23.6, "highest_NQR_line_MHz": 12.1}}}, "structure": {"cell": {"a": 13.253, "b": 7.015, "c": 6.003, "beta": 90.85}, "sites": [["Fe", "2a", 0, 0, 0], ["Fe", "2a", 0.3328, 0, 0.8359], ["Ga", "2a", 0.1611, 0, 0.4141], ["Cl", "2a", 0.012, 0, 0.6153], ["Cl", "2a", 0.3327, 0, 0.2044], ["Cl", "2a", 0.4871, 0, 0.7333], ["Cl", "2a", 0.8411, 0, 0.0962], ["Cl", "4b", 0.1037, 0.2341, 0.1785], ["Cl", "4b", 0.2431, 0.2316, 0.6531]], "relaxed_in": "r²SCAN+U+rVV10 (U = 2.5 eV on Fe)", "starting_structure": "a calculated one from the Alexandria database"}, "ground_state": {"method": "r²SCAN+U+rVV10", "program": "dft", "energy_above_hull_meV_per_atom": 118, "magnetic_order": "ferromagnetic", "kind_of_order_is_decided_in_this_method": false}, "notes_on_the_results": {"notes": ["By Löwdin's projections, Cl1's p orbital along the axis of Vzz holds 1.66 electrons, and the two across it 1.91 each on average; Cl5's p orbital along the axis of Vzz holds 1.65 electrons, and the two across it 1.89 each on average; Cl6's p orbital along the axis of Vzz holds 1.92 electrons, and the two across it 1.73 each on average. These counts move charge from anions to cations, so they compare only between sites with like neighbours, and to about 0.03 electron. In our tests such counts followed large changes of a gradient, but not always those of about 10%.", "Where the asymmetry is near 1, Vzz's sign and axis say little.", "The remaining notes are on the crystal's structure and ground state.", "The crystal's relaxation moved far from the starting structure.", "The crystal's relaxation began in space group C2/m with 11 atoms in the primitive cell, and didn't keep that symmetry.", "The magnetic order is undecided, since an order that lay near or below parallel spins in rougher runs has no final run on this structure.", "The electrons with a U may settle in several states, and this is the lowest that a search found in this cell."]}, "run_times": {"this_property": ["r²SCAN+U+rVV10 single point with electric field gradients (11 atoms, 144 k-points, spin-polarised): 43 s on 16 vCPUs (AMD EPYC).", "r²SCAN+U+rVV10 single point (11 atoms, 144 k-points, spin-polarised): 71 s on 16 vCPUs (AMD EPYC).", "Together these used 30 vCPU-minutes."]}}